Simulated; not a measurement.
{"conductor": "TaN (WC type)", "space_group": "P-6m2 (187)", "shape": "a free-standing wire along [10-10]", "atoms_in_the_bare_cut's_repeat": "Ta18N18", "nominal_diameter_nm_at_r²SCAN's_lattice": 0.99, "series": ["The wires of TaN (WC type) along [10-10]"], "about": "The ballistic conductance counts the channels that are open along the current, with the atoms at rest. It's the most that this perfect periodic structure could pass, with ideal contacts, and isn't a resistivity: a real line conducts far less once it's longer than a mean free path, and roughness can scatter its surface's states most.", "method": "Plane-wave PAW DFT in VASP, in r²SCAN, PBEsol and RPBE, at 450 eV, with the datasets N and Ta_pv, about 11 Å of vacuum and no dipole correction. The structure is r²SCAN's, and in PBEsol and RPBE it's scaled evenly to that method's own bulk volume, without being relaxed again. The self-consistent run, which gives the work function, has a Gaussian smearing of 0.06 eV, and k-points that span 60 Å or more. In its fixed potential we took the bands and their slopes at 48 k-points in r²SCAN, on a mesh that is 3 times as fine near the Fermi level. Our own script then continued each level linearly across its cell of that mesh, found the chemical potential at 300 K, and averaged the number of open channels over the electrons' energies. The bulk's values are calculated likewise, along the same direction. The nominal diameter and cross-section are those of a cylinder that holds the conductor's atoms at the bulk's mean volume for an atom. The excess energy is at 0 K, over as much of the bulk crystal as its atoms make. 1 fΩ m² is 10⁻¹⁵ Ω m², and one quantum is 77.5 µS.", "structure_found_by": "Of the round cuts of about this diameter through the crystal, we took the one that breaks the fewest bonds for its girth and keeps near the formula, by a count of bonds and not by DFT. It keeps r²SCAN's bulk lattice along its axis, in the shortest repeat. PBEsol relaxed all its atoms, both as cut and from a shaken start with no symmetry. The shaken one ended no lower, to within 10 meV, so r²SCAN then relaxed the other. Longer repeats and other packings weren't searched, so it needn't be the lowest form, and a real wire might reconstruct or break up. r²SCAN's relaxation has 0.1 eV of smearing, and k-points that span 40 Å or more. With those it also tried a start with parallel moments and one with mixed signs. The cell is 0.311 eV lower with moments, so it was relaxed again with them, and the other methods start from those. Each method's final run also started from larger moments, whose state is taken, with no further relaxation, if it's over 3 meV lower. Another magnetic order may be lower still.", "tests": "Our sums gave free electrons' exact conductance within 1% in one, two and three dimensions, but they can miscount at a node or a small gap, usually upwards, unless the mesh there is very fine. Several metals' bulk conductances are within about 1% of those that a second code, our DFT code, gave by another method, and CoSi's and CuAl2's within 3%. A finer mesh moved most tested bulks' by at most about 1%. In six wires, of Cu, Ru, Mo, NiAl, CoSi and NbAs, a cutoff of 600 eV, 5 Å more vacuum or denser k-points in the self-consistent run moved r²SCAN's conductance by at most 1.3%, its excess energy by 0.2% and its work function by 0.09 eV (2%). Two other settings matter more. ", "lab_check": "The conductance hasn't been checked against measurements. The work functions missed our check, on 24 clean faces of ten elements, in films of 1.5 nm or more, against Derry, Kern and Worth's recommended values (as arXiv:1902.07811 quotes them). On average r²SCAN's were 0.28 eV (5.9%) off, PBEsol's 0.20 eV (4.2%) and RPBE's 0.41 eV (8.7%), mostly too low, where our mark was 5%. Their changes between faces were 38 to 43% off, against a mark of 35%, though about 89% had the right sign.", "doubts": ["Some of these results are doubtful; see the notes after them."], "results": {"r²SCAN": {"ballistic_conductance_along": {"[10-10]": {"in_quanta_of_2e2_over_h": 1.53, "per_area_of_the_cross_section_per_fOhm_m2": 0.155, "the_bulk's_per_fOhm_m2": 0.0358, "over_the_bulk's": 4.33, "quanta_with_the_chemical_potential_shifted_by_eV": {"-0.2": 2.31, "-0.1": 2.15, "+0.1": 1.85, "+0.2": 1.76}, "percent_in_the_up_spin": 63, "conductivity_over_the_bulk's_if_all_states_had_one_lifetime": 2.21}}, "density_of_states_at_the_chemical_potential_per_eV_and_atom_of_the_conductor": 0.186, "the_bulk's_density_of_states": 0.0277, "work_function_eV": 4.13, "excess_energy_eV_per_atom": 0.967, "excess_energy_per_nominal_surface_J_m2": 3.54, "moments_in_the_atoms'_spheres_muB": {"least": -0.45, "most": 0.23, "sum": 0.05}}, "PBEsol": {"lengths_scaled_by": 0.9952, "ballistic_conductance_along": {"[10-10]": {"in_quanta_of_2e2_over_h": 1.57, "per_area_of_the_cross_section_per_fOhm_m2": 0.161, "the_bulk's_per_fOhm_m2": 0.0464, "over_the_bulk's": 3.47, "quanta_with_the_chemical_potential_shifted_by_eV": {"-0.2": 2.55, "-0.1": 3.0, "+0.1": 2.76, "+0.2": 2.64}, "percent_in_the_up_spin": 23, "conductivity_over_the_bulk's_if_all_states_had_one_lifetime": 1.82}}, "density_of_states_at_the_chemical_potential_per_eV_and_atom_of_the_conductor": 0.224, "the_bulk's_density_of_states": 0.0345, "work_function_eV": 4.17, "excess_energy_eV_per_atom": 1.003, "excess_energy_per_nominal_surface_J_m2": 3.71, "moments_in_the_atoms'_spheres_muB": {"least": -0.2, "most": 0.32, "sum": 0.95}}, "RPBE": {"lengths_scaled_by": 1.0087, "ballistic_conductance_along": {"[10-10]": {"in_quanta_of_2e2_over_h": 2.1, "per_area_of_the_cross_section_per_fOhm_m2": 0.209, "the_bulk's_per_fOhm_m2": 0.0413, "over_the_bulk's": 5.06, "quanta_with_the_chemical_potential_shifted_by_eV": {"-0.2": 3.5, "-0.1": 1.93, "+0.1": 2.41, "+0.2": 2.64}, "percent_in_the_up_spin": 37, "conductivity_over_the_bulk's_if_all_states_had_one_lifetime": 2.17}}, "density_of_states_at_the_chemical_potential_per_eV_and_atom_of_the_conductor": 0.368, "the_bulk's_density_of_states": 0.034, "work_function_eV": 4.0, "excess_energy_eV_per_atom": 0.819, "excess_energy_per_nominal_surface_J_m2": 2.95, "moments_in_the_atoms'_spheres_muB": {"least": -0.12, "most": 0.37, "sum": 0.56}, "another_state_of_the_spins": {"from": "larger starting moments", "the_cell's_energy_over_the_state_above_eV": 0.01, "moments_muB": {"least": -0.11, "most": 0.37, "sum": 0.38}}}, "PBEsol+SOC": {"no_result": "It's magnetic in PBEsol, and we added spin–orbit coupling only where there are no moments."}}, "agreement_on_the_conductance_per_area": {"[10-10]": {"range_across_methods_as_percent_of_their_mean": 31, "it_is": "above the bulk's in every method"}}, "inside_the_wire": {"about": "In r²SCAN. The shares of the conductance along [10-10] weigh each state by its projections on the atoms' spheres, which favour d orbitals.", "a_bond_joins_atoms_of_the_ideal_cut_within_A": 2.67, "percent_of_the_bulk's_bonds_lost": 24, "mean_change_in_a_bond's_length_percent": -2.6, "widest_distance_across_between_nuclei_A": 9.1, "percent_of_atoms_that_lost_a_bond": 61, "percent_of_the_conductance_on_those": 69}, "structure_in_r²SCAN": {"repeat_A": [[5.0874, 0.0, 0.0]], "currents'_directions": {"[10-10]": [1.0, 0.0, 0.0]}, "atoms_A": [["Ta", 0.007, 5.15, 8.342], ["Ta", 2.533, 5.15, 9.815], ["N", 1.691, 6.547, 8.366], ["N", 1.691, 3.753, 8.366], ["N", 4.237, 6.559, 9.796], ["N", 4.237, 3.741, 9.796], ["Ta", 2.543, 5.15, 6.849], ["N", 4.267, 6.545, 6.836], ["N", 4.267, 3.755, 6.836], ["Ta", -0.007, 5.15, 11.308], ["N", 1.684, 6.589, 11.296], ["N", 1.684, 3.711, 11.296], ["Ta", -0.026, 8.118, 8.265], ["Ta", -0.026, 2.182, 8.265], ["Ta", 2.538, 8.085, 9.799], ["Ta", 2.538, 2.215, 9.8], ["Ta", 0.138, 5.15, 5.466], ["Ta", 2.499, 8.094, 6.85], ["Ta", 2.499, 2.206, 6.851], ["N", 1.639, 6.56, 5.56], ["N", 1.639, 3.74, 5.561], ["Ta", -0.09, 8.098, 11.248], ["Ta", -0.09, 2.202, 11.249], ["Ta", 2.616, 5.15, 12.668], ["N", 4.129, 6.584, 12.585], ["N", 4.129, 3.717, 12.586], ["N", 1.696, 9.164, 8.319], ["N", 1.696, 1.136, 8.32], ["N", 4.253, 9.184, 9.813], ["N", 4.253, 1.116, 9.814], ["Ta", 0.187, 8.006, 5.44], ["Ta", 0.187, 2.293, 5.441], ["N", 4.141, 9.15, 6.511], ["N", 4.141, 1.15, 6.513], ["Ta", 2.668, 7.893, 12.646], ["Ta", 2.668, 2.407, 12.647]], "their_moments_muB": [-0.03, -0.02, 0.01, 0.01, 0.0, 0.0, 0.18, -0.01, -0.01, 0.08, 0.0, 0.0, 0.0, 0.0, 0.05, 0.06, -0.18, -0.01, -0.01, 0.0, 0.0, -0.15, -0.15, 0.46, 0.0, 0.0, -0.01, -0.01, 0.01, 0.01, -0.22, -0.22, 0.0, 0.0, 0.09, 0.09]}, "notes_on_the_results": {"doubts": ["It has moments in r²SCAN, unlike the bulk in these runs. r²SCAN tends to overestimate a metal's moments, so they may be too large or spurious.", "In PBEsol the conductance changes by over half within 0.1 eV of the chemical potential, so a small error in the levels would move it much.", "In RPBE two starts ended in different states of the spins. "]}, "run_times": ["r²SCAN relaxation of a bulk crystal, in VASP, 2 runs (2 atoms): 12 to 44 s each on 16 vCPUs (AMD EPYC, Intel Xeon).", "r²SCAN bands of a bulk crystal, in VASP (2 atoms): 494 s on 16 vCPUs (AMD EPYC).", "PBEsol relaxation of a bulk crystal, in VASP, 2 runs (2 atoms): 13 to 15 s each on 16 vCPUs (Intel Xeon).", "PBEsol bands of a bulk crystal, in VASP (2 atoms): 133 s on 16 vCPUs (Intel Xeon).", "RPBE relaxation of a bulk crystal, in VASP, 2 runs (2 atoms): 20 to 30 s each on 16 vCPUs (AMD EPYC).", "RPBE bands of a bulk crystal, in VASP (2 atoms): 160 s on 16 vCPUs (AMD EPYC).", "PBEsol bands with spin–orbit coupling of a bulk crystal, in VASP (2 atoms): 772 s on 16 vCPUs (AMD EPYC).", "PBEsol relaxation of a wire, in VASP, 2 runs (36 atoms): 1,407 to 1,569 s each on 32 vCPUs (AMD EPYC).", "r²SCAN relaxation of a wire, in VASP, 2 runs (36 atoms): 792 to 1,071 s each on 32 vCPUs (Intel Xeon).", "r²SCAN single point of a wire, in VASP, 3 runs (36 atoms): 572 to 979 s each on 32 vCPUs (Intel Xeon).", "r²SCAN relaxation of a wire, in VASP, which ended unfinished (36 atoms): 1,715 s on 32 vCPUs (Intel Xeon).", "r²SCAN bands of a wire, in VASP (36 atoms): 8,522 s on 32 vCPUs (AMD EPYC).", "r²SCAN single point of a bulk crystal, in VASP (2 atoms): 357 s on 16 vCPUs (AMD EPYC).", "PBEsol bands of a wire, in VASP (36 atoms): 4,941 s on 32 vCPUs (AMD EPYC).", "PBEsol single point of a wire, in VASP (36 atoms): 507 s on 32 vCPUs (Intel Xeon).", "PBEsol single point of a bulk crystal, in VASP (2 atoms): 46 s on 16 vCPUs (Intel Xeon).", "RPBE bands of a wire, in VASP (36 atoms): 3,366 s on 32 vCPUs (Intel Xeon).", "RPBE single point of a wire, in VASP (36 atoms): 521 s on 32 vCPUs (AMD EPYC).", "RPBE single point of a bulk crystal, in VASP (2 atoms): 32 s on 16 vCPUs (Intel Xeon)."]}